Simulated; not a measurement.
{"formula": "La3Mg2Al", "space_group": "P4/mmm", "property": "orbital make-up of the electronic states", "method": {"name": "r²SCAN, with Löwdin's projections of the states", "program": "our DFT code", "known_error": "In our tests on 61 crystals, our DFT code and VASP agreed within 0.05 eV on a centre and 1 point on a share nine times in ten, but another choice of orbitals often changes a share by 10 to 60% of itself, and typically moves a centre by 0.1 eV, or by 0.3 for an early metal's d and 0.7 for a metal's p."}, "notes": ["Our DFT code projects the states on free atoms' orbitals, made orthogonal by Löwdin's method, and our own script averages over energy, so counts and shares are approximate.", "A shell's centre is the mean energy of the middle 80% of its filled states, over all its element's atoms, and its marks are the means around their 10% and 90% points. Its count includes its share of the bonds, so a formally empty shell has one too.", "Energies are from the Fermi level, and states are counted down to −12 eV, or −17 for La 5d and Al 3p. A shell may have gaps between its marks, so its centre is a mean and needn't be a level. Weight in a distant band can pull a mark far out, and the centre too.", "Densities of states are of both spins, and are converged to about 5%, except beside narrow peaks and in dips. Those at the Fermi level are averaged over about 0.1 eV, so beside a steep edge they take in its tail.", "The rest of the states lies in shells that aren't named, such as most elements' outer s, or in no orbital, as between the atoms. Most metals' empty p shells aren't projected on, so their neighbours' counts and shares take in part of that weight.", "The d shell of La is wide enough to take in part of the neighbours' states, so its weight in the filled states and at the Fermi level can be too high.", "The f shell of La is empty in the free atom, so its count is mixed in from other states, and its weight in the filled states and at the Fermi level depends much on the projection."], "caution": "The crystal's structure or ground state is in some doubt; see the notes after the results.", "structure": {"cell": {"a": 3.876, "c": 12.092}, "sites": [["La", "1a", 0, 0, 0], ["La", "2g", 0, 0, 0.3486], ["Mg", "2h", 0.5, 0.5, 0.1705], ["Al", "1d", 0.5, 0.5, 0.5]], "relaxed_in": "r²SCAN", "starting_structure": "a calculated one from the Alexandria database"}, "values": {"filled_shells": {"La 5d": {"electrons_per_atom": 2.6, "centre_eV": -1.32, "lower_mark_eV": -3.4, "upper_mark_eV": -0.2}, "La 4f": {"electrons_per_atom": 0.1, "centre_eV": -0.78, "lower_mark_eV": -2.3, "upper_mark_eV": -0.1}, "Al 3p": {"electrons_per_atom": 2.0, "centre_eV": -1.5, "lower_mark_eV": -3.1, "upper_mark_eV": -0.4}}, "states_at_the_fermi_level_per_eV_per_atom": 0.82, "mean_states_per_eV_per_atom_in_ranges_from_the_fermi_level": {"−1.5 to 0 eV": 0.87, "−0.3 to 0 eV": 0.82, "0 to 0.3 eV": 0.97, "0 to 1.5 eV": 1.09}, "shares_at_the_fermi_level_percent": {"La 5d": 65, "Al 3p": 9, "La 4f": 7, "the rest": 19}, "states_at_the_fermi_level_per_eV_per_atom_of_its_element": {"La 5d": 1.07, "La 4f": 0.12, "Al 3p": 0.44}}, "ground_state": {"method": "r²SCAN", "program": "our DFT code", "energy_above_hull_meV_per_atom": 29, "magnetic_order": "antiferromagnetic", "kind_of_order_is_decided_in_this_method": false}, "notes_on_the_results": {"notes": ["Within 1.5 eV of the Fermi level the density of states, per eV and atom and averaged over about 0.1 eV, is highest (1.67) at +0.95 eV. Within 1.5 eV of the Fermi level it is lowest (0.34) at +0.45 eV.", "The remaining notes are on the crystal's structure and ground state.", "The magnetic order is undecided, since the lowest states are too close to rank with confidence. DFT often gives a metal weak moments that the real one lacks, so this one's may not be real."]}, "run_times": {"this_property": ["Our DFT code, r²SCAN single point with density of states (12 atoms, 243 k-points, 867-point k-mesh for the density of states, spin-polarised): 70 s on 16 vCPUs (AMD EPYC)."]}}